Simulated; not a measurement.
{"formula": "KSr2PuO5", "space_group": "Immm", "property": "orbital make-up of the electronic states", "method": {"name": "r²SCAN+U (U = 1 eV on Pu), with Löwdin's projections of the states", "program": "dft", "known_error": "We haven't tested it with a U on an f shell, and without a U another choice of orbitals often changes a share by 10 to 60% of itself, and typically moves a centre by 0.1 eV, or by 0.3 for an early metal's d and 0.7 for a metal's p."}, "notes": ["The DFT code projects the states on free atoms' orbitals, made orthogonal by Löwdin's method, and our own script averages over energy, so counts and shares are approximate.", "A shell's centre is the mean energy of the middle 80% of its filled states, over all its element's atoms, and its marks are the means around their 10% and 90% points. Its count includes its share of the bonds, so a formally empty shell has one too.", "What a shell has below the lowest energy that is counted, as in the 2s bands of N, O and F, is left out, so its count can be short.", "Energies are from the valence-band top, and states are counted down to −12 eV, or −17 for K 3p. A shell may have gaps between its marks, so its centre is a mean and needn't be a level. Weight in a distant band can pull a mark far out, and the centre too.", "The U lowers the filled states of the shell that it acts on and raises the empty ones, so these figures depend on its size.", "In reality the 5f states of Pu are much changed by spin–orbit coupling and by correlation, which are left out, so their figures are only a rough guide.", "The shares of the highest filled and the lowest empty state are means over any states that are degenerate with them. Those within 0.3 eV can differ, since a flatter band nearby can outweigh that state.", "The rest of the states lies in shells that aren't named, such as most elements' outer s, or in no orbital, as between the atoms. Most metals' empty p shells aren't projected on, so their neighbours' counts and shares take in part of that weight.", "The empty d shell of Sr is projected on for the shares, and not for the counts.", "The d shells of Sr and Pu are wide enough to take in part of the neighbours' states, so their weight in the filled states can be too high.", "The remaining notes are on the crystal's structure and ground state.", "With spin–orbit coupling a gap in r²SCAN+U is usually too narrow, so it needn't be nearer the real one than the gap without.", "r²SCAN+U can choose the wrong magnetic order, or give one to a crystal that really has none."], "caution": "The crystal's structure or ground state is in some doubt; see the notes after the results.", "structure": {"cell": {"a": 4.29, "b": 6.266, "c": 11.789}, "sites": [["K", "2a", 0, 0, 0], ["Sr", "4j", 0.5, 0, 0.2777], ["Pu", "2c", 0.5, 0.5, 0], ["O", "2d", 0.5, 0, 0.5], ["O", "8l", 0, 0.2235, 0.3643]], "relaxed_in": "r²SCAN+U (U = 1 eV on Pu)", "starting_structure": "a calculated one from the Alexandria database"}, "values": {"filled_shells": {"K 3p": {"electrons_per_atom": 6.0, "centre_eV": -13.21, "lower_mark_eV": -13.3, "upper_mark_eV": -13.1}, "Pu 6d": {"electrons_per_atom": 1.6, "centre_eV": -3.01, "lower_mark_eV": -3.7, "upper_mark_eV": -2.0}, "Pu 5f": {"electrons_per_atom": 4.7, "centre_eV": -1.42, "lower_mark_eV": -2.9, "upper_mark_eV": -0.1}, "O 2p": {"electrons_per_atom": 5.0, "centre_eV": -1.92, "lower_mark_eV": -3.3, "upper_mark_eV": -0.6}}, "shares_within_0.3_eV_of_the_valence_band_top_percent": {"Pu 5f": 51, "O 2p": 43, "Sr 4d": 3, "the rest": 3}, "shares_within_0.3_eV_of_the_conduction_band_bottom_percent": {"Pu 5f": 91, "O 2p": 5, "Sr 4d": 2, "the rest": 2}, "shares_of_the_highest_filled_state_percent": {"Pu 5f": 50, "O 2p": 44, "Sr 4d": 3, "the rest": 3}, "shares_of_the_lowest_empty_state_percent": {"Pu 5f": 95, "O 2p": 2, "Sr 4d": 2, "the rest": 1}}, "ground_state": {"method": "r²SCAN+U", "program": "dft", "energy_above_hull_meV_per_atom": 43, "magnetic_order": "antiferromagnetic"}, "notes_on_the_results": {"notes": ["The highest energy at which K 3p holds most of the states is −13.07 eV, and the next band begins 8.55 eV above that.", "The remaining notes are on the crystal's structure and ground state.", "The ground state's moments on plutonium are the spins alone, without the orbital moments that spin–orbit coupling brings. The real moments on plutonium, and their order, may be quite different, or they may vanish.", "An order of the f orbitals strains the crystal by up to 0.3% and shifts atoms by up to 0.04 Å, which is averaged out in the structure that is given.", "The electrons with a U may settle in several states, and this is the lowest that a search found in this cell."]}, "run_times": {"this_property": ["r²SCAN+U single point with density of states, 2 runs (18 atoms, 4×4×4 k-mesh, 648-point k-mesh for the density of states, spin-polarised): 55 s to 2.9 min each on 16 vCPUs.", "Of these, the runs added for the analysis of the shells (methods run: r²SCAN+U) used 15 vCPU-minutes.", "Of these, the runs added for the analysis of the band edges (methods run: r²SCAN+U) used 46 vCPU-minutes.", "A calculation may also rest on runs that weren't added for it."]}}